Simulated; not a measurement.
{"formula": "NaLiReBr6", "space_group": "P-31c", "property": "altermagnetism and spin splitting", "method": {"name": "r²SCAN+rVV10", "program": "dft", "known_error": "Its classing of a given order agreed with a second analysis for all 137 antiferromagnets in our tests, so it is as sure as the calculated order and structure."}, "notes": ["These values belong to the calculated collinear order, which may well not be the real one, and another order would have others.", "The values leave out spin–orbit coupling.", "The remaining notes are on the crystal's structure and ground state.", "Without a U, the gap in r²SCAN+rVV10 of a compound with moments on an open d shell can be several times too narrow.", "With spin–orbit coupling a gap in r²SCAN+rVV10 is usually too narrow, so it needn't be nearer the real one than the gap without.", "The magnetic orders were compared without spin–orbit coupling, which is strong on Re, and can change which is lowest.", "r²SCAN+rVV10 can choose the wrong magnetic order, or give one to a crystal that really has none."], "caution": "The crystal's structure or ground state is in some doubt; see the notes after the results.", "values": {"is_altermagnet": false, "largest_spin_moment_within_a_sphere_μB": 1.96}, "structure": {"cell": {"a": 6.684, "c": 12.546}, "sites": [["Na", "2b", 0, 0, 0], ["Li", "2c", "1/3", "2/3", 0.25], ["Re", "2d", "2/3", "1/3", 0.25], ["Br", "12i", 0.0182, 0.3677, 0.6338]], "relaxed_in": "r²SCAN+rVV10", "starting_structure": "a calculated one from the Alexandria database"}, "ground_state": {"method": "r²SCAN+rVV10", "program": "dft", "energy_above_hull_meV_per_atom": 20, "magnetic_order": "antiferromagnetic"}, "notes_on_the_results": {"notes": ["In the calculated order, spins are opposed in 2/3 of the Re–Re pairs at 6.68 Å and in 2/3 at 7.37 Å. The real crystal's pattern can be another.", "It isn't an altermagnet, since a translation takes one spin's atoms to the other's, which makes the two spins' bands the same at every k-point. None of the orders that were searched is one.", "The remaining notes are on the crystal's structure and ground state.", "The ground state's band edges weren't searched for again with spin–orbit coupling, so its gap with that may be too wide."]}}